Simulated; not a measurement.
{"formula": "Y3Ir2Zn", "space_group": "P4/mmm", "property": "Mössbauer parameters", "of": {"nucleus": "193Ir"}, "method": {"name": "r²SCAN", "program": "dft", "known_error": "These runs use's own PAW data, which differ from the ground state's."}, "notes": ["Spin–orbit coupling is left out, which can move the gradients at and beside Ir. In our tests it moved some heavy elements' by next to nothing, and Bi's in Bi₂Se₃ by over half."], "structure": {"cell": {"a": 3.455, "c": 10.458}, "sites": [["Y", "1a", 0, 0, 0], ["Y", "2g", 0, 0, 0.321], ["Ir", "2h", 0.5, 0.5, 0.1645], ["Zn", "1d", 0.5, 0.5, 0.5]], "relaxed_in": "r²SCAN", "starting_structure": "a calculated one from the Open Quantum Materials Database"}, "values": {"sites": {"Ir": {"isomer_shift_mm_per_s": 1.53, "quadrupole_splitting_mm_per_s": -0.71, "Vzz_1e21_V_per_m2": -4.63, "asymmetry": 0, "Vzz_axis": "along c"}}}, "ground_state": {"method": "r²SCAN", "program": "dft", "energy_above_hull_meV_per_atom": 54, "magnetic_order": "none"}, "notes_on_the_results": {"notes": ["The parameters are for atoms at rest. Velocities are for the γ ray of 73 keV. The splitting has the sign of eQVzz, for the ground level's tabulated quadrupole moment Q of +751 mb (Stone, IAEA, INDC(NDS)-0833, 2021).", "By Löwdin's projections in the DFT code, Ir's d orbitals hold 8.16 electrons, and dxy + dx²−y² − (dxz + dyz)/2 − dz² is 0.00, with z along the axis of Vzz. These counts move charge from anions to cations, so they compare only between sites with like neighbours, and to about 0.03 electron. A positive imbalance makes Vzz more positive, but uneven p orbitals, which aren't counted, often outweigh it.", "The isomer shift is against Ir metal, from the density at the nucleus by a straight line that is fitted to the measured shifts of 7 sites. So few sites make the known error itself unsure, and five of them are complex ions, which we calculated in salts of our own choice."]}, "run_times": {"this_property": ["r²SCAN single point with electric field gradients (6 atoms, 3,240 k-points): 55 s on 4 vCPUs (Intel Xeon).", "r²SCAN single point with electric field gradients on a coarser k-mesh as a check (6 atoms, 1,452 k-points): 37 s on 4 vCPUs (Intel Xeon).", "r²SCAN single point (6 atoms, 726 k-points): 19 s on 4 vCPUs (AMD EPYC).", "Together these used 7.4 vCPU-minutes."]}}